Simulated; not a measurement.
{"formula": "LiMoRuGa", "space_group": "F-43m", "property": "lattice thermal conductivity", "of": {"temperature_K": 600}, "method": {"name": "the phonons' Boltzmann equation with three-phonon, four-phonon and isotope scattering but none by electrons, and wave-like tunnelling between branches, on forces from r²SCAN", "program": "The DFT code, phono3py 4.13 and FourPhonon 1.3, with our own scripts for the force constants", "known_error": "In our test on six metals, against the lattice's part in published calculations that have the electrons' scattering, three came within 15% and three were about 2 to 4 times too high, and four carbides and nitrides that we checked for their high values were 4 to 9 times too high."}, "notes": ["The conductivity is a mean over directions, for the perfect lattice as it is at 0 K, whether or not that survives to this temperature.", "The force constants were fitted to the forces in 84 randomly displaced supercells, without the long-range forces of Born charges, which need a gap.", "In r²SCAN the crystal has no gap, or one of under 0.1 eV. Heat that electrons carry, which is most of a good metal's, is left out, and so is their scattering of phonons. In our test, InAs, InSb and black phosphorus, whose calculated gaps are under 0.1 eV, came within 13% of their measured conductivities. Cu, TiC and θ-TaN came within 15% of the lattice's part in published calculations that have that scattering, but W was 4 times as high. Al was about 2 to 3.5 times as high as published even without it. TiN, HfN, TaC and NbC, which were checked for their high values, were 4 to 9 times as high as published lattice parts.", "The strongest bonds set the cubic forces' share, which says little of a loosely held atom.", "The carriers' medians are weighted by the heat that each mode carries, and that of the free path needn't be the product of the other two. These medians follow whichever modes still carry the heat, so more scattering can raise them.", "Branches are counted from the lowest at each wavevector.", "The phonons' mesh has 3,375 wavevectors, and a listed mode's share of the heat is that of all its equivalent wavevectors together. The modes nearest Γ also stand for the longer waves that the mesh misses, so their shares, and those of the lowest frequencies, depend on the mesh. The four-phonon rates are sampled at random, so the lifetime and share of a mode that is scattered mostly that way can be far off.", "Tunnelling between branches is in the conductivity, and is left out of the shares of the heat and of the medians.", "The grains' walls are taken to scatter every phonon.", "The crystal is taken as perfectly ordered, and any mixing of its elements on one kind of site, as in a solid solution, would usually lower the conductivity, and greatly if their masses differ widely.", "The heat capacity and the diffusivity too are the vibrations' alone.", "The supercells' electrons are smeared by 0.2 eV, which weakens any anomaly that comes from the Fermi surface.", "Wavevectors q are in the reciprocal axes of the conventional cell."], "values": {"conductivity_W_per_m_K": 11, "isotopically_pure_conductivity_W_per_m_K": 12, "conductivity_in_100_nm_grains_W_per_m_K": 8.6, "frequency_below_which_heat_is_carried_in_100_nm_grains_cm-1": {"50%": 110, "90%": 197}, "percent_of_heat_by_the_lowest_three_branches_in_100_nm_grains": 82, "lattice_thermal_diffusivity_mm2_per_s": 3.8, "isochoric_heat_capacity_MJ_per_m3_K": 2.95, "heat_carriers": {"median_free_path_nm": 26, "median_speed_km_per_s": 2.9, "median_lifetime_ps": 7.9, "percent_of_heat_capacity_that_carries_half_the_heat": 3.5}, "frequency_below_which_heat_is_carried_cm-1": {"50%": 105, "90%": 189}, "percent_of_heat_by_frequency_cm-1": {"0 to 25": 3, "25 to 50": 11, "50 to 75": 12, "75 to 100": 21, "100 to 125": 21, "125 to 150": 14, "150 to 175": 5, "175 to 200": 6, "200 to 225": 3, "over 225": 4}, "percent_of_heat_by_branch": {"1": 30, "2": 26, "3": 29, "4": 2, "5": 2, "6": 5, "7 to 12": 5}, "modes_that_carry_the_most_heat": [{"branch": 3, "at": "q = (1/5, 1/15, 1/15)", "equivalent_wavevectors": 24, "frequency_cm-1": 72, "speed_km_per_s": 5.7, "lifetime_ps": 12, "percent_of_heat": 2.5}, {"branch": 3, "at": "q = (1/15, 1/15, 1/15)", "equivalent_wavevectors": 8, "frequency_cm-1": 41, "speed_km_per_s": 6.3, "lifetime_ps": 18, "percent_of_heat": 2.0}, {"branch": 3, "at": "q = (1/3, 1/5, 1/15)", "equivalent_wavevectors": 48, "frequency_cm-1": 123, "speed_km_per_s": 4.7, "lifetime_ps": 7.6, "percent_of_heat": 1.9}, {"branch": 2, "at": "q = (1/15, 1/15, 1/15)", "equivalent_wavevectors": 8, "frequency_cm-1": 19, "speed_km_per_s": 3.0, "lifetime_ps": 62, "percent_of_heat": 1.6}, {"branch": 1, "at": "q = (1/15, 1/15, 1/15)", "equivalent_wavevectors": 8, "frequency_cm-1": 19, "speed_km_per_s": 3.0, "lifetime_ps": 62, "percent_of_heat": 1.6}, {"branch": 3, "at": "q = (1/5, 1/5, 1/15)", "equivalent_wavevectors": 24, "frequency_cm-1": 97, "speed_km_per_s": 5.4, "lifetime_ps": 9.2, "percent_of_heat": 1.6}, {"branch": 3, "at": "q = (4/15, 2/15, 0)", "equivalent_wavevectors": 24, "frequency_cm-1": 95, "speed_km_per_s": 5.3, "lifetime_ps": 9.6, "percent_of_heat": 1.5}, {"branch": 3, "at": "q = (2/15, 0, 0)", "equivalent_wavevectors": 6, "frequency_cm-1": 40, "speed_km_per_s": 5.4, "lifetime_ps": 24, "percent_of_heat": 1.4}], "heat_capacity_weighted_anharmonic_linewidth_percent_of_frequency": 1.5, "that_linewidth_without_four_phonon_scattering_percent": 0.4, "cubic_forces_at_classical_thermal_displacements_percent_of_harmonic": 17, "four_phonon_percent_of_heat_carrying_phonons_scattering": 16, "tunnelling_percent_of_conductivity": 2}, "structure": {"cell": {"a": 6.005}, "sites": [["Li", "4a", 0, 0, 0], ["Mo", "4c", 0.25, 0.25, 0.25], ["Ru", "4b", 0.5, 0.5, 0.5], ["Ga", "4d", 0.75, 0.75, 0.75]], "relaxed_in": "r²SCAN", "starting_structure": "a calculated one from the Open Quantum Materials Database"}, "ground_state": {"method": "r²SCAN", "program": "dft", "energy_above_hull_meV_per_atom": 0, "magnetic_order": "none"}, "notes_on_the_results": {"notes": ["The conductivity would be 25% higher without four-phonon scattering, and 3% lower in the relaxation-time approximation.", "Our own correction for the longest sound waves, which phono3py's mesh samples poorly, gives 5% of the conductivity.", "By the fitted force constants, the lowest optical mode at Γ is 187 cm⁻¹, with 50% of its kinetic energy on Ga and 49% on Mo; and the lowest mode of the waves that double the cell, at L, is 122 cm⁻¹, moving the atoms mostly across the wavevector, with 52% of its kinetic energy on Ru, 37% on Ga and 11% on Mo. A mode can be low because its atoms are heavy, so these shares needn't show which atom is held most loosely.", "A separate calculation of its harmonic spectrum, by frozen waves, found no imaginary mode at its own wavevectors."]}, "run_times": {"this_property": ["Drawing of randomly displaced supercells: 1 s on 4 vCPUs (AMD EPYC).", "r²SCAN single point, 80 runs: from 8 s (20 atoms, 72 k-points) to 54 s (32 atoms, 96 k-points) on 16 vCPUs, summing to 27 min.", "r²SCAN single point, 8 runs (16 atoms): from 27 s to 33 s (both of those: 72 k-points) on 4 vCPUs (Intel Xeon), summing to 3.9 min.", "phono3py and FourPhonon, phonon Boltzmann transport with three-phonon scattering and randomly sampled four-phonon processes, after a fit of force constants to given forces (4 atoms, 3,375 three-phonon q-points): 1.8 min on 16 vCPUs (AMD EPYC).", "Together these used 7.9 vCPU-hours."]}}